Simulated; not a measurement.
{"formula": "Lu2W3O12", "space_group": "C2/c", "property": "electronic permittivity and Born charges", "method": {"name": "HSE06 perturbation theory, with the ions held, on the structure from r²SCAN", "program": "dft", "known_error": "In our tests of HSE06 on 19 crystals without moments, the electronic permittivity was typically 2% from the measured one, and at worst 35% too low."}, "notes": ["The indices and the reflectance, at normal incidence, hold well below the gap and above the vibrations, and the polarisability is by Clausius and Mossotti's relation. A single permittivity is a mean over directions, and the single index and the reflectance follow from the mean electronic permittivity. The principal indices are listed lowest first, and the birefringence is their spread.", "Tensors have x along a and y in the plane of a and b, and a Born tensor is that of the atom at its site's listed position, with a row for each direction of the field. An element's sites are numbered in the structure's order.", "The structure's stability wasn't tested in HSE06.", "The values leave out spin–orbit coupling.", "The remaining notes are on the crystal's structure and ground state.", "In a wide-gap oxide of Ti, V, Nb, Ta, Mo or W, the gap in r²SCAN is typically 0 to 15% below the measured edge of absorption, by our tests."], "values": {"electronic_permittivity": 3.81, "refractive_index": 1.95, "principal_refractive_indices": [1.931, 1.953, 1.974], "birefringence": 0.042, "reflectance_below_the_gap": 0.104, "electronic_polarisability_Å3_per_formula_unit": 25.5, "electronic_permittivity_tensor": [[3.84, 0, 0.08], [0, 3.81, 0], [0.08, 0, 3.78]], "born_charges_e": [{"site": "Lu", "mean": 4.39, "tensor": [[4.49, 0.18, -0.27], [-0.1, 4.12, -0.28], [0.22, -0.07, 4.57]]}, {"site": "W1", "mean": 5.0, "tensor": [[4.52, 0, 0.61], [0, 5.24, 0], [-0.24, 0, 5.22]]}, {"site": "W2", "mean": 5.26, "tensor": [[5.61, -0.1, 0.45], [-0.18, 5.25, -0.29], [0.16, -0.67, 4.92]]}, {"site": "O1", "mean": -1.74, "tensor": [[-1.15, -0.26, -0.35], [-0.46, -2.51, -1.17], [-0.33, -1.09, -1.55]]}, {"site": "O2", "mean": -2.09, "tensor": [[-3.1, -0.65, 0.07], [-0.73, -1.97, -0.61], [-0.1, -0.81, -1.2]]}, {"site": "O3", "mean": -2.27, "tensor": [[-3.71, -0.7, 0.06], [-0.61, -1.89, 0.19], [0.08, 0.05, -1.2]]}, {"site": "O4", "mean": -2.15, "tensor": [[-1.28, -0.4, -0.45], [-0.44, -2.04, -0.79], [-0.38, -0.77, -3.13]]}, {"site": "O5", "mean": -1.8, "tensor": [[-2.04, 1.22, 0.25], [1.1, -2.04, -0.35], [0.35, -0.31, -1.33]]}, {"site": "O6", "mean": -2.1, "tensor": [[-1.09, -0.4, -0.06], [-0.22, -1.54, 0.93], [0.14, 0.78, -3.68]]}]}, "structure": {"cell": {"a": 7.497, "b": 11.179, "c": 11.154, "beta": 109.21}, "sites": [["Lu", "8f", 0.1661, 0.1234, 0.0919], ["W", "4e", 0, 0.8699, 0.25], ["W", "8f", 0.1478, 0.3902, 0.5548], ["O", "8f", 0.0517, 0.2806, 0.4399], ["O", "8f", 0.0636, 0.4618, 0.9217], ["O", "8f", 0.1307, 0.0483, 0.4575], ["O", "8f", 0.1304, 0.2073, 0.8954], ["O", "8f", 0.1726, 0.0379, 0.7216], ["O", "8f", 0.2243, 0.3147, 0.7048]], "relaxed_in": "r²SCAN", "starting_structure": "a calculated one from the Materials Project"}, "ground_state": {"method": "r²SCAN", "program": "dft", "energy_above_hull_meV_per_atom": 0, "magnetic_order": "none"}, "run_times": {"this_property": ["HSE06 single point (34 atoms, 9 k-points): 37 s on 16 vCPUs (Intel Xeon).", "HSE06 DFPT permittivity and Born charges with their ground state (34 atoms, 9 k-points, further k-points of its own for the field's response): 3.0 min on 16 vCPUs (Intel Xeon).", "Together these used 58 vCPU-minutes."]}}